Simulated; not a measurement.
{"material": "amorphous Bi₅₂Al₃₂Zr₁₆ oxide", "family": "optical oxide films and glasses", "design": {"base": "Bi", "second": "Zr", "second_percent": 16, "third": "Al", "third_percent": 32, "fourth": null, "fourth_percent": 0}, "nominal_atomic_percent": {"Al": 12.4, "Bi": 20.16, "O": 61.24, "Zr": 6.2}, "method": "One cell of this glass, which learned potentials quenched from the melt and DFT then relaxed. One cell's values scatter about the glass's. Springs kept the hot anions from pairing. So fast a quench leaves more disorder than a real glass has, and the composition may really crystallise or unmix. VASP then calculated the cells in r²SCAN+rVV10 at one k-point, without spin. A cell counts as relaxed if no force is over 0.15 eV/Å. A learned potential proposes how the ions follow a strain or a field, and directions in which it slides are pinned. That can leave one cell's modulus a fifth too high. The moduli are Voigt's averages, an upper bound. Neighbours are counted within 1.32 times the cation's usual distance to its three nearest anions, and their means are over the cations. The mean bond length averages each kind of bond's median. The formation energy is from the elements' crystals and molecules, whose runs had their own cutoff and k-meshes, with no correction. The electrons' responses are plain r²SCAN's. ε∞ and the Born charges are from our DFT code, by perturbation theory on a 3×3×3 mesh, and the ions' part of κ from its r²SCAN+rVV10 forces at one k-point. For the charges and the ions' part, our DFT code first relaxed each cell's atoms and volume again, in r²SCAN+rVV10. ε∞, the other values and any relaxed structure shown are of the cells as VASP had relaxed them. The spectrum is VASP's, of independent electrons on a 2×2×2 mesh, with the empty bands raised by HSE06's shift. Tauc's line is fitted where α is 30,000 to 200,000 per cm, and no gap is given where it ends well below the cells' lowest transitions. The index is at 633 nm, from our DFT code's ε∞, with that spectrum's dispersion.", "check_against_measurements": {"summary": "Against measurements on dense films and bulk glasses of oxides and oxynitrides, this method's mean error, and its root-mean-square error in a change, were: density 1% low and 5% (45 cases); Young's modulus 18% low and 21% (29 cases); index 1% high and 3% (34 cases); dielectric constant κ 3% low and 37% (76 cases); Tauc gap 13% low and 23% (31 cases, and 1 with no value). Over amorphous materials of all sorts, they were 1% high and 2% for 50 bond lengths, and 1% high and 13% for 53 coordination numbers. No formation energy or thermal conductivity was compared. Those cases had ε∞, the Born charges and the forces from VASP, so the index and κ with our DFT code's haven't been compared with measurements.", "properties": {"density": {"bar": "met", "least_change_taken_as_resolved": "12%"}, "Young's modulus": {"bar": "missed, with an error in a change of 21% (23% among films), against a bar of 11% and 64% for predicting no change", "least_change_taken_as_resolved": "26%"}, "refractive index": {"bar": "missed, with an error in a change of 4.1% among films, against a bar of 3.5% and 19% for predicting no change", "least_change_taken_as_resolved": "7%"}, "dielectric constant κ": {"bar": "missed, with an error in a change of 37% (45% among films), against a bar of 15% and 90% for predicting no change", "least_change_taken_as_resolved": "57%"}, "Tauc gap": {"bar": "missed, with an error in a change of 23%, against a bar of 9% and 39% for predicting no change", "least_change_taken_as_resolved": "26%"}, "mean bond length": {"bar": "missed, with an error in a change of 2.7% among films, against a bar of 2% and 22% for predicting no change", "least_change_taken_as_resolved": "4%"}, "mean coordination number": {"bar": "missed, with an error in a change of 13% (15% among films), against a bar of 10% and 69% for predicting no change", "least_change_taken_as_resolved": "17%"}}}, "atoms_in_the_cell": {"Al": 12, "Bi": 20, "O": 60, "Zr": 6}, "density_g_per_cm3": 6.963, "youngs_modulus_gpa": 75.535, "mean_coordination": 5.289, "mean_bond_length_angstrom": 2.132, "formation_energy_ev_per_atom": -2.317, "static_dielectric_constant": 25.082, "refractive_index": 2.223, "tauc_gap_ev": 3.334, "bulk_modulus_gpa": 56.922, "shear_modulus_gpa": 29.533, "electronic_dielectric_constant": 4.659, "hse06_gap_between_levels_at_gamma_ev": 3.362, "failures": [], "structure_from_the_learned_potential": {"cubic_cell_side_angstrom": 11.345, "positions_angstrom": {"Al": [[2.922, 6.072, 6.053], [9.218, 6.954, 9.069], [9.665, 3.139, 5.409], [10.353, 8.283, 0.736], [8.829, 1.433, 2.552], [6.467, 7.049, 8.977], [5.966, 1.661, 2.287], [11.026, 3.052, 0.758], [4.011, 10.843, 0.653], [8.185, 3.313, 0.515], [1.195, 3.959, 3.894], [10.906, 1.051, 4.279]], "Bi": [[1.894, 9.317, 5.616], [4.695, 8.529, 3.439], [6.273, 0.907, 10.154], [4.931, 3.965, 8.121], [2.6, 4.548, 0.964], [3.738, 7.351, 10.397], [5.983, 5.086, 1.851], [2.304, 1.748, 6.562], [7.204, 5.818, 5.822], [4.089, 10.08, 8.285], [8.172, 8.987, 3.623], [0.081, 9.155, 9.208], [10.784, 6.461, 6.055], [9.413, 5.375, 2.792], [0.859, 4.837, 9.005], [7.656, 9.845, 8.097], [6.978, 8.757, 0.305], [6.688, 0.6, 5.141], [3.142, 0.702, 3.441], [1.788, 1.58, 9.988]], "O": [[2.539, 2.621, 4.159], [11.287, 2.899, 4.676], [10.098, 0.228, 2.822], [2.66, 0.46, 8.261], [6.77, 3.102, 1.724], [7.257, 0.643, 3.004], [0.208, 5.538, 3.919], [5.195, 1.926, 3.866], [3.317, 7.758, 5.819], [9.702, 10.458, 8.761], [2.194, 3.181, 8.533], [6.977, 4.075, 7.5], [11.243, 1.283, 0.525], [6.054, 4.9, 3.97], [11.252, 1.098, 9.11], [2.324, 9.065, 3.586], [4.434, 10.832, 10.281], [5.12, 5.963, 9.225], [2.612, 5.016, 4.621], [0.955, 3.712, 2.082], [11.186, 0.394, 5.912], [8.478, 1.388, 9.021], [8.406, 11.064, 6.449], [9.623, 3.091, 2.003], [7.627, 10.557, 10.44], [8.667, 7.196, 4.626], [7.723, 6.987, 7.75], [7.774, 7.322, 10.184], [7.132, 3.467, 10.331], [8.344, 1.323, 0.716], [2.435, 6.458, 1.919], [2.627, 8.661, 9.253], [9.052, 1.786, 4.463], [5.032, 0.876, 1.066], [10.414, 7.683, 10.39], [10.619, 10.191, 11.259], [8.1, 5.115, 1.047], [0.34, 8.919, 1.768], [3.195, 11.334, 5.44], [8.79, 8.76, 1.4], [4.45, 5.211, 6.442], [1.442, 5.934, 6.995], [6.075, 11.332, 8.128], [2.269, 5.888, 10.153], [8.898, 4.664, 5.281], [4.15, 3.892, 2.419], [9.541, 5.252, 8.87], [0.927, 3.588, 10.902], [10.683, 6.74, 1.702], [9.684, 3.115, 10.772], [10.331, 7.829, 7.867], [4.602, 9.464, 1.55], [2.311, 11.142, 0.93], [6.667, 7.838, 2.642], [1.044, 0.45, 3.442], [4.284, 2.605, 6.343], [5.559, 8.538, 9.193], [9.679, 2.742, 7.122], [6.101, 9.895, 4.561], [0.285, 7.995, 4.876]], "Zr": [[9.95, 0.737, 7.41], [0.445, 10.954, 1.619], [9.639, 0.615, 10.598], [0.986, 7.332, 2.937], [8.515, 3.536, 8.896], [4.322, 3.784, 4.546]]}}, "structure_relaxed_by_dft": {"cubic_cell_side_angstrom": 11.275, "positions_angstrom": {"Al": [[2.908, 6.064, 6.031], [9.168, 6.908, 9.035], [9.623, 3.143, 5.379], [10.323, 8.256, 0.7], [8.76, 1.423, 2.561], [6.41, 6.957, 9.002], [5.951, 1.651, 2.28], [10.951, 3.043, 0.749], [4.004, 10.77, 0.635], [8.116, 3.293, 0.504], [1.2, 3.94, 3.86], [10.846, 1.046, 4.259]], "Bi": [[1.89, 9.303, 5.589], [4.621, 8.375, 3.427], [6.239, 0.93, 10.078], [4.879, 3.894, 8.108], [2.599, 4.497, 0.892], [3.689, 7.331, 10.426], [5.943, 5.109, 1.818], [2.271, 1.745, 6.524], [7.122, 5.787, 5.823], [4.066, 10.002, 8.212], [8.143, 8.992, 3.645], [0.121, 9.109, 9.11], [10.635, 6.5, 5.974], [9.318, 5.371, 2.766], [0.853, 4.823, 8.905], [7.599, 9.725, 8.07], [6.945, 8.71, 0.374], [6.537, 0.541, 5.186], [3.158, 0.657, 3.414], [1.773, 1.555, 9.943]], "O": [[2.536, 2.597, 4.139], [11.248, 2.887, 4.671], [10.037, 0.216, 2.804], [2.594, 0.409, 8.198], [6.733, 3.103, 1.732], [7.204, 0.611, 3.027], [0.179, 5.506, 3.852], [5.158, 1.918, 3.844], [3.35, 7.732, 5.72], [9.624, 10.406, 8.7], [2.301, 3.194, 8.489], [6.948, 4.046, 7.42], [11.176, 1.277, 0.514], [6.007, 4.896, 3.952], [11.161, 1.098, 9.037], [2.398, 9.097, 3.542], [4.403, 10.773, 10.199], [5.063, 5.876, 9.294], [2.572, 5.007, 4.61], [0.96, 3.689, 2.051], [11.141, 0.341, 5.875], [8.392, 1.377, 8.945], [8.332, 10.952, 6.362], [9.555, 3.105, 1.998], [7.605, 10.5, 10.374], [8.692, 7.227, 4.725], [7.639, 6.874, 7.753], [7.746, 7.278, 10.164], [7.059, 3.422, 10.242], [8.27, 1.321, 0.72], [2.499, 6.446, 1.867], [2.581, 8.635, 9.244], [9.02, 1.786, 4.445], [5.033, 0.871, 1.045], [10.392, 7.618, 10.301], [10.598, 10.11, 11.151], [8.044, 5.103, 0.989], [0.401, 8.856, 1.728], [3.22, 11.259, 5.449], [8.797, 8.794, 1.421], [4.422, 5.189, 6.434], [1.449, 6.01, 6.995], [6.03, 11.252, 8.021], [2.153, 5.916, 10.176], [8.862, 4.672, 5.243], [4.115, 3.897, 2.41], [9.535, 5.218, 8.804], [0.907, 3.557, 10.808], [10.634, 6.694, 1.654], [9.611, 3.1, 10.696], [10.184, 7.827, 7.788], [4.586, 9.375, 1.52], [2.319, 11.124, 0.921], [6.715, 7.742, 2.637], [1.051, 0.442, 3.433], [4.291, 2.572, 6.316], [5.534, 8.469, 9.157], [9.646, 2.734, 7.086], [6.004, 9.762, 4.556], [0.29, 8.009, 4.764]], "Zr": [[9.857, 0.708, 7.332], [0.452, 10.888, 1.62], [9.568, 0.591, 10.516], [0.998, 7.261, 2.883], [8.477, 3.519, 8.819], [4.297, 3.77, 4.522]]}}, "run_times": ["r²SCAN response to a field in our DFT code, 8 runs (98 atoms): 28 to 33 s each on one H100.", "r²SCAN+rVV10 relaxation in our DFT code, 4 runs (98 atoms): 52 to 171 s each on 8 vCPUs (AMD EPYC, Intel Xeon).", "r²SCAN+rVV10 force constants in our DFT code, along moves proposed by the learned potential PET-MAD-S 1.6, 4 runs (98 atoms): 151 to 380 s each on 8 vCPUs (AMD EPYC, Intel Xeon)."]}